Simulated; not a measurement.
{"formula": "NaCrV2O7", "space_group": "C2", "property": "refractive index and optical absorption", "method": {"name": "r²SCAN+U by independent particles, moved to HSE06's gap, without excitons, local fields, phonons or spin–orbit coupling", "program": "dft", "known_error": "We have no test on magnets, and in our tests on 54 other crystals with direct gaps over 1.2 eV, it missed the refractive index measured below the gap by 3% on average."}, "notes": ["In a magnet one shift for all transitions is crude, and those within an ion's own shell, which colour many such crystals, are missing.", "The onsets share the error of HSE06's gap. In our tests on 44 magnetic insulators of 3d metals, HSE06 missed the measured gap, mostly an edge of absorption, by 0.7 eV on average, and was usually too wide.", "The remaining notes are on the crystal's structure and ground state.", "In our tests on oxides, the gap in r²SCAN with a U missed measured ones by 0.5 eV on average, and was about as often too wide as too narrow.", "r²SCAN+U can choose the wrong magnetic order, or give one to a crystal that really has none."], "values": {"refractive_index_at_long_wavelengths": 2.11, "electronic_permittivity": 4.44, "refractive_index_at_589_nm": 2.19, "refractive_index_at_589_nm_by_polarisation": {"at 13° from a": 2.14, "along b": 2.19, "at 26° from c": 2.24}, "birefringence_at_long_wavelengths": 0.095, "birefringence_at_589_nm": 0.098, "abbe_number": 18, "onset_of_direct_absorption_at_1_per_μm_eV": 3.66, "onset_above_band_gap_eV": 0.13, "onset_of_direct_absorption_at_10_per_μm_eV": 3.91, "direct_absorption_at_589_nm_per_μm": 0, "efficiency_of_an_ideal_solar_cell_0.5_μm_thick_by_direct_absorption_percent": 0.8}, "structure": {"cell": {"a": 7.135, "b": 8.259, "c": 4.753, "beta": 102.84}, "sites": [["Na", "2a", 0, 0, 0], ["Cr", "2a", 0, 0.6129, 0], ["V", "4c", 0.2092, 0.2652, 0.4181], ["O", "2b", 0, 0.1736, 0.5], ["O", "4c", 0.1225, 0.785, 0.2695], ["O", "4c", 0.1469, 0.4445, 0.2569], ["O", "4c", 0.2177, 0.6349, 0.811]], "relaxed_in": "r²SCAN+U (U = 1 eV on Cr and 1 eV on V)", "starting_structure": "a calculated one from the Open Quantum Materials Database"}, "ground_state": {"method": "r²SCAN+U", "program": "dft", "energy_above_hull_meV_per_atom": 10, "magnetic_order": "antiferromagnetic"}, "notes_on_the_results": {"notes": ["Every transition is moved up by 1.28 eV, which makes the least direct gap 3.52 eV, as in HSE06. That is also its band gap.", "The transition across r²SCAN+U's least direct gap is forbidden or nearly so: its Kane energy 2|p|²/m is under 0.01 eV. The first transition at that point whose mean Kane energy is 1 eV or more lies 2.00 eV higher.", "Some polarisation reaches 1 per μm at 3.59 eV, and at 3.78 eV all of them do, a spread of 0.19 eV. The first polarisation lies at 43° from a and the last at 23° from c, 37° apart.", "Up to 11 eV, the mean ε₂, smoothed by 0.1 eV, has peaks of 5.2 at 5.2 eV, 6.1 at 6.1 eV and 5.2 at 8.3 eV."]}, "run_times": {"this_property": ["HSE06 single point with band energies (22 atoms, 36 k-points, bands at 8 k-points, spin-polarised): 81 s on 16 vCPUs (Intel Xeon).", "r²SCAN+U single point with independent-particle optics (22 atoms, 144 k-points, 72-point k-mesh for the optics, 183 bands, k·p interpolation between the k-points, spin-polarised): 3.2 min on 16 vCPUs (Intel Xeon).", "r²SCAN+U single point with independent-particle optics (22 atoms, 144 k-points, 1 k-point for the optics, 61 empty bands, spin-polarised): 54 s on 16 vCPUs (Intel Xeon).", "Together these used 87 vCPU-minutes."]}}